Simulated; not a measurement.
{"material": "amorphous B₂O₃ on 4H-SiC", "family": "amorphous insulators on GaN and silicon carbide", "design": {"channel": "4H-SiC", "host": "B", "guest": null, "share": 0.1, "nitrogen": 0}, "what": "one cell of amorphous B₂O₃", "formula": "B52O78", "method": "Quenched from the melt with the learned potential PET-MAD, which also gave the vibrations, and relaxed with its cell in r²SCAN (our DFT code). The gap with vibrations is from one snapshot, so its difference from the gap at rest is noisy. A gap is at Γ. It passes over one filled level for every 20 anions, and up to as many empty ones that are spread over fewer than ten atoms. The optical permittivity is from r²SCAN in VASP.", "check_against_measurements": {"summary": "Barriers for holes were compared with 18 photoemission values from three groups, mostly of simple oxides on GaN. A change of insulator within one group's values was 0.63 eV off, against 1.03 eV for predicting no change, but among the metal oxides alone it was hardly better than predicting no change. Barriers for electrons failed the same check (1.6 eV off, no better than no change), and oxynitrides, the interface's own dipole and the other properties are unchecked.", "properties": {"barrier for holes": {"bar": "missed, with an error in a change of 0.63 eV, where 0.5 was allowed and predicting no change gives 1.03", "least_change_taken_as_resolved": "0.65 eV"}}, "failed": {"barrier for electrons": "an error in a change of 1.63 eV, against a bar of 0.50 and 1.60 for predicting no change"}}, "known_limit": "Against 12 measured cases on GaN and SiC, ten of this method's conduction edges were within about 0.8 eV, as often high as low. MgO's was about 3 eV too low, and that of an oxide of Al and Ti 1.5 eV too high. So a change in the barrier for electrons between insulators was no better than predicting none.", "caveats": ["By our own rule, a cell is partly crystallised if its cations' strongest Bragg peak is over half a perfect crystal's. Glassy ones have 0.15 to 0.4 of it, and some lie between.", "The hybrid's gaps of these glasses can miss those of real films by about 2 eV either way. Silica's is 9.9 eV against a measured 8.9 (Afanas'ev and Stesmans, 2000), and MgO's barriers on GaN are 2.3 eV for holes and 0.1 for electrons, against a measured 1.2 and 2.8 (Supardan and colleagues, 2019)."], "quench_ps": 14.1, "partly_crystallised": false, "density_g_cm3": 1.698, "optical_permittivity_zz": 2.0, "gap_ev": {"r2scan": 6.235, "hse06": 7.275, "dielectric_dependent_pbe0": 10.507, "dielectric_dependent_pbe0_with_vibrations": 10.256}, "cations": {"B": {"anions_around": 3.0, "median_bond_angstrom": 1.367}}, "largest_force_left_ev_angstrom": 0.124, "structure_from_learned_potential": {"lattice_angstrom": [[12.164, 0.0, 0.0], [0.0, 12.164, 0.0], [0.0, 0.0, 12.164]], "sites_fractional": [["B", 0.561, 0.757, 0.2739], ["O", 0.7782, 0.7991, 0.5166], ["O", 0.762, 0.1387, 0.9968], ["B", 0.9251, 0.9828, 0.5114], ["B", 0.2282, 0.8824, 0.6444], ["B", 0.9043, 0.6126, 0.9531], ["O", 0.0059, 0.3613, 0.6686], ["O", 0.605, 0.067, 0.9121], ["B", 0.1779, 0.9877, 0.8252], ["O", 0.8344, 0.0458, 0.493], ["O", 0.3483, 0.5042, 0.617], ["B", 0.4929, 0.8982, 0.0467], ["O", 0.4065, 0.2084, 0.3972], ["O", 0.6365, 0.4448, 0.8642], ["B", 0.5231, 0.0619, 0.8429], ["O", 0.6786, 0.4965, 0.6834], ["O", 0.5451, 0.5635, 0.0742], ["O", 0.8899, 0.724, 0.6593], ["B", 0.0304, 0.9881, 0.3433], ["O", 0.0758, 0.0329, 0.8151], ["O", 0.2865, 0.7631, 0.2913], ["O", 0.4295, 0.6687, 0.9645], ["B", 0.6398, 0.548, 0.591], ["O", 0.224, 0.4379, 0.0174], ["O", 0.4075, 0.4746, 0.9688], ["B", 0.8643, 0.8084, 0.5899], ["O", 0.5957, 0.7562, 0.4751], ["B", 0.2515, 0.7264, 0.3965], ["O", 0.5324, 0.5374, 0.5597], ["O", 0.5801, 0.8476, 0.998], ["B", 0.4987, 0.954, 0.2615], ["O", 0.2124, 0.544, 0.7548], ["B", 0.0768, 0.7086, 0.9118], ["B", 0.8509, 0.2651, 0.2884], ["B", 0.2667, 0.4695, 0.6877], ["B", 0.2452, 0.6398, 0.8021], ["O", 0.9708, 0.8985, 0.1042], ["B", 0.457, 0.4949, 0.6332], ["B", 0.9515, 0.3551, 0.9137], ["O", 0.6982, 0.8082, 0.8492], ["B", 0.6318, 0.3625, 0.9395], ["B", 0.1192, 0.3965, 0.0284], ["B", 0.3773, 0.7007, 0.3227], ["O", 0.2326, 0.3648, 0.693], ["B", 0.3056, 0.2031, 0.0075], ["O", 0.0208, 0.994, 0.4551], ["O", 0.2294, 0.9428, 0.7378], ["O", 0.3645, 0.1075, 0.0053], ["B", 0.2044, 0.0873, 0.3214], ["O", 0.742, 0.2734, 0.2613], ["O", 0.2368, 0.1041, 0.4231], ["O", 0.9229, 0.334, 0.2376], ["O", 0.3499, 0.68, 0.7846], ["B", 0.4737, 0.1566, 0.3311], ["O", 0.8829, 0.2897, 0.9764], ["B", 0.7959, 0.7845, 0.9003], ["B", 0.3301, 0.0054, 0.9718], ["B", 0.6278, 0.4896, 0.0918], ["B", 0.8025, 0.581, 0.1148], ["B", 0.5401, 0.8501, 0.4542], ["B", 0.4265, 0.7107, 0.8592], ["B", 0.458, 0.5675, 0.0027], ["O", 0.8695, 0.5412, 0.0334], ["O", 0.3447, 0.6627, 0.4249], ["O", 0.0666, 0.2122, 0.1913], ["B", 0.1204, 0.73, 0.5538], ["O", 0.9343, 0.5414, 0.6918], ["O", 0.1783, 0.7027, 0.8664], ["O", 0.044, 0.8092, 0.9503], ["O", 0.4755, 0.6877, 0.2708], ["O", 0.6582, 0.7369, 0.2312], ["B", 0.7603, 0.7662, 0.1931], ["O", 0.629, 0.386, 0.0483], ["O", 0.5066, 0.9246, 0.156], ["O", 0.4897, 0.9147, 0.5224], ["O", 0.2962, 0.2503, 0.5474], ["B", 0.2233, 0.2735, 0.6236], ["B", 0.3237, 0.4022, 0.9831], ["B", 0.3288, 0.16, 0.4773], ["O", 0.7007, 0.1223, 0.3785], ["O", 0.388, 0.0777, 0.5424], ["O", 0.5591, 0.2103, 0.2776], ["O", 0.3974, 0.9172, 0.9922], ["B", 0.9515, 0.4383, 0.7296], ["O", 0.7126, 0.6155, 0.5377], ["O", 0.8551, 0.8649, 0.9505], ["B", 0.9587, 0.6364, 0.6417], ["O", 0.1298, 0.2116, 0.6476], ["B", 0.5951, 0.8116, 0.8913], ["O", 0.2302, 0.9934, 0.9246], ["O", 0.0129, 0.6167, 0.9254], ["B", 0.6675, 0.1585, 0.9419], ["O", 0.7957, 0.8708, 0.1966], ["O", 0.631, 0.2561, 0.9036], ["O", 0.0608, 0.3708, 0.9362], ["B", 0.9556, 0.8562, 0.0011], ["O", 0.1533, 0.7967, 0.6369], ["B", 0.0066, 0.1138, 0.8463], ["O", 0.9058, 0.4134, 0.8299], ["O", 0.5364, 0.8634, 0.3327], ["B", 0.9036, 0.9089, 0.1927], ["O", 0.2022, 0.2114, 0.0525], ["O", 0.4953, 0.4487, 0.7305], ["B", 0.6968, 0.7225, 0.5114], ["O", 0.9425, 0.1047, 0.9387], ["O", 0.4645, 0.0427, 0.3117], ["O", 0.8277, 0.686, 0.1518], ["O", 0.5108, 0.7768, 0.8254], ["O", 0.3048, 0.8968, 0.5646], ["O", 0.1569, 0.7429, 0.447], ["O", 0.0471, 0.6475, 0.572], ["O", 0.2454, 0.1424, 0.2287], ["O", 0.8842, 0.1897, 0.3669], ["B", 0.8082, 0.1187, 0.4122], ["B", 0.3898, 0.9705, 0.5458], ["O", 0.071, 0.3979, 0.1303], ["B", 0.1718, 0.1856, 0.1579], ["B", 0.8644, 0.18, 0.9708], ["O", 0.8262, 0.6769, 0.9039], ["B", 0.6037, 0.4591, 0.7586], ["O", 0.7148, 0.5252, 0.1536], ["O", 0.1243, 0.0115, 0.2912], ["O", 0.9877, 0.2055, 0.7827], ["B", 0.0202, 0.3145, 0.1856], ["O", 0.4481, 0.0454, 0.7776], ["O", 0.9367, 0.9557, 0.2878], ["B", 0.6658, 0.2025, 0.3052], ["O", 0.3524, 0.2945, 0.9642], ["B", 0.0431, 0.2587, 0.6991], ["O", 0.9227, 0.9028, 0.5914]]}, "structure_after_r2scan": {"lattice_angstrom": [[12.09, 0.022, -0.261], [0.022, 11.742, -0.149], [-0.261, -0.149, 12.477]], "sites_fractional": [["B", 0.5531, 0.7421, 0.2504], ["O", 0.7877, 0.8231, 0.5388], ["O", 0.7564, 0.0752, 0.8117], ["B", 0.9158, 0.0278, 0.5374], ["B", 0.2692, 0.8681, 0.6506], ["B", 0.9043, 0.6061, 0.9548], ["O", 0.0122, 0.3895, 0.6485], ["O", 0.5653, 0.0633, 0.7644], ["B", 0.2107, 1.0, 0.7995], ["O", 0.8229, 0.0913, 0.5187], ["O", 0.3465, 0.5409, 0.6402], ["B", 0.4846, 0.9147, 0.0375], ["O", 0.4256, 0.1949, 0.4193], ["O", 0.6479, 0.3825, 0.8402], ["B", 0.4644, 0.1068, 0.7718], ["O", 0.68, 0.4918, 0.6908], ["O", 0.5219, 0.4628, 0.0547], ["O", 0.9163, 0.7589, 0.6756], ["B", 0.0223, 0.0026, 0.3787], ["O", 0.1226, 0.0488, 0.7466], ["O", 0.3167, 0.7786, 0.3314], ["O", 0.496, 0.6316, 0.9573], ["B", 0.6424, 0.573, 0.6212], ["O", 0.1715, 0.4303, 0.9958], ["O", 0.3433, 0.5134, 0.9852], ["B", 0.8749, 0.8426, 0.6124], ["O", 0.6313, 0.7535, 0.4442], ["B", 0.2619, 0.7015, 0.3972], ["O", 0.531, 0.589, 0.6005], ["O", 0.584, 0.8806, 0.9999], ["B", 0.482, 0.9429, 0.2513], ["O", 0.2127, 0.5523, 0.7767], ["B", 0.081, 0.7028, 0.9478], ["B", 0.8301, 0.2858, 0.2944], ["B", 0.2699, 0.4881, 0.7028], ["B", 0.2485, 0.6442, 0.8375], ["O", 0.9721, 0.8828, 0.1542], ["B", 0.4564, 0.5314, 0.66], ["B", 0.9343, 0.3219, 0.8861], ["O", 0.7109, 0.8291, 0.8683], ["B", 0.649, 0.3056, 0.92], ["B", 0.0796, 0.3801, 0.0324], ["B", 0.3767, 0.6788, 0.3115], ["O", 0.2463, 0.3774, 0.6923], ["B", 0.2909, 0.2174, 0.049], ["O", 0.0091, 0.0399, 0.4814], ["O", 0.28, 0.9316, 0.7429], ["O", 0.3442, 0.1158, 0.0385], ["B", 0.2047, 0.0908, 0.3578], ["O", 0.7199, 0.2857, 0.2627], ["O", 0.2563, 0.0917, 0.4533], ["O", 0.899, 0.3499, 0.2375], ["O", 0.3534, 0.6852, 0.8265], ["B", 0.4692, 0.145, 0.3362], ["O", 0.8513, 0.2408, 0.8742], ["B", 0.8059, 0.7948, 0.9217], ["B", 0.3221, 0.0257, 0.9702], ["B", 0.6322, 0.4385, 0.0688], ["B", 0.7909, 0.5639, 0.098], ["B", 0.5612, 0.8417, 0.4286], ["B", 0.4532, 0.6989, 0.8759], ["B", 0.4542, 0.5341, 0.9992], ["O", 0.854, 0.5269, 0.0162], ["O", 0.3211, 0.601, 0.3705], ["O", 0.0572, 0.2314, 0.2302], ["B", 0.1387, 0.722, 0.5614], ["O", 0.9431, 0.5675, 0.7126], ["O", 0.1811, 0.7054, 0.9025], ["O", 0.0488, 0.7993, 0.002], ["O", 0.47, 0.666, 0.2549], ["O", 0.6427, 0.725, 0.1962], ["B", 0.7545, 0.7478, 0.1925], ["O", 0.6723, 0.3419, 0.0227], ["O", 0.474, 0.9172, 0.147], ["O", 0.5157, 0.9079, 0.4991], ["O", 0.3326, 0.2487, 0.5696], ["B", 0.2434, 0.2886, 0.6152], ["B", 0.2823, 0.4165, 0.9987], ["B", 0.354, 0.1512, 0.5008], ["O", 0.6846, 0.1522, 0.3977], ["O", 0.4144, 0.0639, 0.5662], ["O", 0.5426, 0.202, 0.2731], ["O", 0.3976, 0.9376, 0.9697], ["B", 0.9638, 0.4542, 0.7261], ["O", 0.7203, 0.6391, 0.5771], ["O", 0.8608, 0.866, 0.994], ["B", 0.9712, 0.6587, 0.6563], ["O", 0.1386, 0.2453, 0.5946], ["B", 0.6058, 0.8302, 0.9015], ["O", 0.2277, 0.0228, 0.9071], ["O", 0.0161, 0.6073, 0.9465], ["B", 0.6525, 0.1135, 0.8257], ["O", 0.7966, 0.8464, 0.2338], ["O", 0.6256, 0.194, 0.8997], ["O", 0.0103, 0.3122, 0.9682], ["B", 0.9598, 0.8467, 0.0491], ["O", 0.1821, 0.7924, 0.6405], ["B", 0.0273, 0.1042, 0.7643], ["O", 0.9318, 0.4127, 0.8207], ["O", 0.5364, 0.8502, 0.3123], ["B", 0.9027, 0.892, 0.2367], ["O", 0.1933, 0.2274, 0.1008], ["O", 0.4959, 0.4665, 0.745], ["B", 0.7133, 0.7379, 0.5236], ["O", 0.9505, 0.0683, 0.8334], ["O", 0.4492, 0.0306, 0.3086], ["O", 0.8208, 0.6681, 0.1465], ["O", 0.5231, 0.7795, 0.8399], ["O", 0.3475, 0.8699, 0.5747], ["O", 0.178, 0.718, 0.4597], ["O", 0.0512, 0.6543, 0.5808], ["O", 0.2361, 0.1568, 0.273], ["O", 0.8667, 0.2228, 0.3812], ["B", 0.7934, 0.1558, 0.4328], ["B", 0.4215, 0.9526, 0.5477], ["O", 0.0479, 0.4043, 0.1346], ["B", 0.1626, 0.2022, 0.2014], ["B", 0.8538, 0.1297, 0.8417], ["O", 0.8372, 0.6849, 0.9058], ["B", 0.6073, 0.4445, 0.7588], ["O", 0.6997, 0.5102, 0.1296], ["O", 0.117, 0.0178, 0.3289], ["O", 0.9964, 0.2019, 0.7105], ["B", 0.0016, 0.3278, 0.2001], ["O", 0.3764, 0.1498, 0.7944], ["O", 0.9315, 0.947, 0.3305], ["B", 0.6477, 0.2152, 0.3108], ["O", 0.3348, 0.3135, 0.0093], ["B", 0.0509, 0.2791, 0.651], ["O", 0.9193, 0.9484, 0.6168]]}, "run_times": ["r²SCAN and HSE06 on the channel's crystal in our DFT code (8 atoms): 8 s on 16 vCPUs (Intel Xeon).", "melt, quench and vibrations of the glass with PET-MAD, 6 runs (130 atoms): 1,594 to 1,760 s each on 4 vCPUs (Intel Xeon).", "r²SCAN relaxation of the glass in our DFT code, 6 runs (130 atoms): 505 to 1,236 s each on 16 vCPUs (AMD EPYC, Intel Xeon).", "levels of the glass in our DFT code, once with HSE06 and twice with dielectric-dependent PBE0, 6 runs (130 atoms): 222 to 370 s each on 16 vCPUs (AMD EPYC, Intel Xeon).", "melt and quench of the insulator on the channel with PET-MAD, 10 runs (305 atoms): 872 to 2,175 s each on 16 vCPUs (AMD EPYC, Intel Xeon).", "r²SCAN relaxation of the stack in our DFT code, 10 runs (401 atoms): 221 to 956 s each on 16 vCPUs (AMD EPYC, Intel Xeon)."]}